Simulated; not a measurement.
{"formula": "Bi12GeO20", "space_group": "I23", "property": "shifts of the vibrations at Γ with pressure", "method": {"name": "harmonic modes at Γ, from force constants by perturbation theory in r²SCAN, in cells with 2% less and more volume, with the shape and atoms relaxed", "program": "The DFT code, with our own scripts for the modes and their slopes", "known_error": "In our tests on 14 insulators without moments, half of 62 measured slopes, all under 10 cm⁻¹ per GPa, were met within 0.4, and nine in ten within 1.1."}, "notes": ["A Grüneisen parameter is −d ln ν/d ln V, and a slope is that times the frequency over the bulk modulus, both at zero pressure and 0 K.", "Under 50 cm⁻¹ neither a Grüneisen parameter nor a slope counts as a value, since a small error in the forces can change them much.", "In our tests, two codes' Grüneisen parameters differed by up to 0.15 for lines above 170 cm⁻¹, and mostly by up to 0.4 for those from 90 to 150, and none under 90 was compared. For a line near 90 cm⁻¹ that pressure softens fast, they were −5.9 and −4.4.", "Polar modes are taken at their transverse frequencies.", "The vibrations are calculated without spin–orbit coupling, which can shift them with such heavy atoms.", "The remaining notes are on the crystal's structure and ground state.", "With spin–orbit coupling a gap in r²SCAN is usually too narrow, so it needn't be nearer the real one than the gap without."], "caution": "The crystal's structure or ground state is in some doubt; see the notes after the results.", "structure": {"cell": {"a": 10.191}, "sites": [["Bi", "24f", 0.0165, 0.1762, 0.6813], ["Ge", "2a", 0, 0, 0], ["O", "8c", 0.1004, 0.1004, 0.1004], ["O", "8c", 0.3049, 0.3049, 0.3049], ["O", "24f", 0.0127, 0.3663, 0.2514]], "relaxed_in": "r²SCAN", "starting_structure": "a measured one from the Crystallography Open Database"}, "values": {"highest_mode_slope_cm-1_per_GPa": 6.3, "highest_mode_gruneisen_parameter": 0.56, "least_gruneisen_parameter_of_modes_from_50_cm-1": 0.13, "modes": [{"frequency_cm-1": 45, "symmetry": "T", "allowed_in": "Raman and infrared", "gruneisen_parameter": null, "slope_cm-1_per_GPa": null, "kinetic_energy_and_motion": "Bi 94%"}, {"frequency_cm-1": 50, "symmetry": "T", "allowed_in": "Raman and infrared", "gruneisen_parameter": null, "slope_cm-1_per_GPa": null, "kinetic_energy_and_motion": "Bi 93%"}, {"frequency_cm-1": 56, "symmetry": "T", "allowed_in": "Raman and infrared", "gruneisen_parameter": 1.9, "slope_cm-1_per_GPa": 1.7, "kinetic_energy_and_motion": "Bi 92%"}, {"frequency_cm-1": 64, "symmetry": "A", "allowed_in": "Raman", "gruneisen_parameter": 1.5, "slope_cm-1_per_GPa": 1.5, "kinetic_energy_and_motion": "Bi 90%"}, {"frequency_cm-1": 67, "symmetry": "E", "allowed_in": "Raman", "gruneisen_parameter": 1.9, "slope_cm-1_per_GPa": 2.1, "kinetic_energy_and_motion": "Bi 97%"}, {"frequency_cm-1": 87, "symmetry": "E", "allowed_in": "Raman", "gruneisen_parameter": 1.3, "slope_cm-1_per_GPa": 1.9, "kinetic_energy_and_motion": "Bi 94%"}, {"frequency_cm-1": 88, "symmetry": "T", "allowed_in": "Raman and infrared", "gruneisen_parameter": 1.4, "slope_cm-1_per_GPa": 2.0, "kinetic_energy_and_motion": "Bi 91%"}, {"frequency_cm-1": 88, "symmetry": "A", "allowed_in": "Raman", "gruneisen_parameter": 0.8, "slope_cm-1_per_GPa": 1.1, "kinetic_energy_and_motion": "Bi 81%, O 19%"}, {"frequency_cm-1": 98, "symmetry": "T", "allowed_in": "Raman and infrared", "gruneisen_parameter": 1.9, "slope_cm-1_per_GPa": 2.9, "kinetic_energy_and_motion": "Bi 86%"}, {"frequency_cm-1": 103, "symmetry": "T", "allowed_in": "Raman and infrared", "gruneisen_parameter": 1.3, "slope_cm-1_per_GPa": 2.1, "kinetic_energy_and_motion": "Bi 57%, O 29%"}, {"frequency_cm-1": 112, "symmetry": "T", "allowed_in": "Raman and infrared", "gruneisen_parameter": 0.7, "slope_cm-1_per_GPa": 1.3, "kinetic_energy_and_motion": "Bi 90%"}, {"frequency_cm-1": 120, "symmetry": "T", "allowed_in": "Raman and infrared", "gruneisen_parameter": 1.4, "slope_cm-1_per_GPa": 2.7, "kinetic_energy_and_motion": "Bi 43%, O 31%, Ge 26%"}, {"frequency_cm-1": 129, "symmetry": "E", "allowed_in": "Raman", "gruneisen_parameter": 0.9, "slope_cm-1_per_GPa": 2.0, "kinetic_energy_and_motion": "Bi 92%"}, {"frequency_cm-1": 129, "symmetry": "T", "allowed_in": "Raman and infrared", "gruneisen_parameter": 1.0, "slope_cm-1_per_GPa": 2.0, "kinetic_energy_and_motion": "Bi 85%, O 15%"}, {"frequency_cm-1": 145, "symmetry": "A", "allowed_in": "Raman", "gruneisen_parameter": 1.5, "slope_cm-1_per_GPa": 3.5, "kinetic_energy_and_motion": "Bi 77%, O 23%"}, {"frequency_cm-1": 166, "symmetry": "A", "allowed_in": "Raman", "gruneisen_parameter": 1.1, "slope_cm-1_per_GPa": 2.8, "kinetic_energy_and_motion": "O 72%, Bi 28%"}, {"frequency_cm-1": 169, "symmetry": "T", "allowed_in": "Raman and infrared", "gruneisen_parameter": 2.4, "slope_cm-1_per_GPa": 6.6, "kinetic_energy_and_motion": "O 88%; turns GeO₄ groups"}, {"frequency_cm-1": 189, "symmetry": "T", "allowed_in": "Raman and infrared", "gruneisen_parameter": 1.4, "slope_cm-1_per_GPa": 4.2, "kinetic_energy_and_motion": "O 95%"}, {"frequency_cm-1": 204, "symmetry": "T", "allowed_in": "Raman and infrared", "gruneisen_parameter": 0.72, "slope_cm-1_per_GPa": 2.3, "kinetic_energy_and_motion": "O 81%, Bi 19%"}, {"frequency_cm-1": 231, "symmetry": "T", "allowed_in": "Raman and infrared", "gruneisen_parameter": 0.89, "slope_cm-1_per_GPa": 3.3, "kinetic_energy_and_motion": "O 93%"}, {"frequency_cm-1": 235, "symmetry": "E", "allowed_in": "Raman", "gruneisen_parameter": 0.85, "slope_cm-1_per_GPa": 3.2, "kinetic_energy_and_motion": "O 96%"}, {"frequency_cm-1": 272, "symmetry": "T", "allowed_in": "Raman and infrared", "gruneisen_parameter": 0.64, "slope_cm-1_per_GPa": 2.8, "kinetic_energy_and_motion": "O 88%"}, {"frequency_cm-1": 274, "symmetry": "A", "allowed_in": "Raman", "gruneisen_parameter": 0.37, "slope_cm-1_per_GPa": 1.6, "kinetic_energy_and_motion": "O 87%"}, {"frequency_cm-1": 300, "symmetry": "E", "allowed_in": "Raman", "gruneisen_parameter": 1.05, "slope_cm-1_per_GPa": 5.0, "kinetic_energy_and_motion": "O 99%; bends GeO₄ groups"}, {"frequency_cm-1": 302, "symmetry": "T", "allowed_in": "Raman and infrared", "gruneisen_parameter": 0.94, "slope_cm-1_per_GPa": 4.5, "kinetic_energy_and_motion": "O 85%"}, {"frequency_cm-1": 328, "symmetry": "A", "allowed_in": "Raman", "gruneisen_parameter": 0.82, "slope_cm-1_per_GPa": 4.3, "kinetic_energy_and_motion": "O 91%; stretches Bi–O"}, {"frequency_cm-1": 337, "symmetry": "T", "allowed_in": "Raman and infrared", "gruneisen_parameter": 0.62, "slope_cm-1_per_GPa": 3.3, "kinetic_energy_and_motion": "O 85%"}, {"frequency_cm-1": 358, "symmetry": "T", "allowed_in": "Raman and infrared", "gruneisen_parameter": 0.69, "slope_cm-1_per_GPa": 3.9, "kinetic_energy_and_motion": "O 94%; stretches Bi–O"}, {"frequency_cm-1": 360, "symmetry": "E", "allowed_in": "Raman", "gruneisen_parameter": 0.7, "slope_cm-1_per_GPa": 4.0, "kinetic_energy_and_motion": "O 95%; stretches Bi–O"}, {"frequency_cm-1": 381, "symmetry": "T", "allowed_in": "Raman and infrared", "gruneisen_parameter": 0.7, "slope_cm-1_per_GPa": 4.3, "kinetic_energy_and_motion": "O 91%"}, {"frequency_cm-1": 455, "symmetry": "E", "allowed_in": "Raman", "gruneisen_parameter": 0.88, "slope_cm-1_per_GPa": 6.4, "kinetic_energy_and_motion": "O 98%; stretches Bi–O"}, {"frequency_cm-1": 459, "symmetry": "T", "allowed_in": "Raman and infrared", "gruneisen_parameter": 0.54, "slope_cm-1_per_GPa": 4.0, "kinetic_energy_and_motion": "O 97%; stretches Bi–O"}, {"frequency_cm-1": 488, "symmetry": "T", "allowed_in": "Raman and infrared", "gruneisen_parameter": 0.48, "slope_cm-1_per_GPa": 3.7, "kinetic_energy_and_motion": "O 96%; stretches Bi–O"}, {"frequency_cm-1": 526, "symmetry": "T", "allowed_in": "Raman and infrared", "gruneisen_parameter": 0.34, "slope_cm-1_per_GPa": 2.8, "kinetic_energy_and_motion": "O 97%; stretches Bi–O"}, {"frequency_cm-1": 551, "symmetry": "A", "allowed_in": "Raman", "gruneisen_parameter": 0.24, "slope_cm-1_per_GPa": 2.1, "kinetic_energy_and_motion": "O 97%; stretches Bi–O"}, {"frequency_cm-1": 571, "symmetry": "T", "allowed_in": "Raman and infrared", "gruneisen_parameter": 0.13, "slope_cm-1_per_GPa": 1.2, "kinetic_energy_and_motion": "O 96%; stretches Bi–O"}, {"frequency_cm-1": 604, "symmetry": "T", "allowed_in": "Raman and infrared", "gruneisen_parameter": 0.15, "slope_cm-1_per_GPa": 1.5, "kinetic_energy_and_motion": "O 95%; stretches Bi–O"}, {"frequency_cm-1": 628, "symmetry": "E", "allowed_in": "Raman", "gruneisen_parameter": 0.17, "slope_cm-1_per_GPa": 1.7, "kinetic_energy_and_motion": "O 97%; stretches Bi–O"}, {"frequency_cm-1": 674, "symmetry": "T", "allowed_in": "Raman and infrared", "gruneisen_parameter": 0.55, "slope_cm-1_per_GPa": 5.9, "kinetic_energy_and_motion": "O 82%, Ge 17%; stretches Ge–O antisymmetrically"}, {"frequency_cm-1": 709, "symmetry": "A", "allowed_in": "Raman", "gruneisen_parameter": 0.56, "slope_cm-1_per_GPa": 6.3, "kinetic_energy_and_motion": "O 100%; stretches Ge–O symmetrically"}], "bulk_modulus_GPa": 63}, "measured": ["Measured: bulk modulus 63.3 GPa.", "Measured: bulk modulus 63 GPa (powder, synchrotron X-ray diffraction under pressure)."], "ground_state": {"method": "r²SCAN", "program": "dft", "energy_above_hull_meV_per_atom": 0, "magnetic_order": "none"}, "notes_on_the_results": {"notes": ["A separate calculation of its harmonic spectrum, by frozen waves, found no imaginary mode at its own wavevectors.", "The remaining notes are on the crystal's structure and ground state.", "The ground state's band edges weren't searched for again with spin–orbit coupling, so its gap with that may be too wide.", "Without spin–orbit coupling, a wide gap in r²SCAN of an oxide of Bi is typically within about 10% of the measured edge of absorption."]}, "run_times": {"this_property": ["r²SCAN relaxation in a fixed cell, 3 runs (33 atoms, 5×5×5 k-mesh): from 27 s (1 step) to 80 s (6 steps) on 16 vCPUs (AMD EPYC), summing to 3.1 min.", "r²SCAN DFPT Γ-point phonons with their ground state, 3 runs (33 atoms, 3×3×3 k-mesh): 2.1 to 3.0 min each on 16 vCPUs (AMD EPYC), summing to 7.6 min.", "Together these used 2.9 vCPU-hours."]}}